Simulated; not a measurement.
{"formula": "HfSiO4", "space_group": "I4_1/a", "property": "Seebeck coefficient against doping and temperature", "of": {"carriers": "holes"}, "method": {"name": "Boltzmann equation at a constant relaxation time, on HSE06's bands with spin–orbit coupling, as our own script fitted them to its levels and r²SCAN's", "program": "The DFT code and BoltzTraP2 26.3.1", "known_error": "In our only tests with gaps over 1 eV in r²SCAN, on three oxides and TiCoSb, whose gaps reach 2.2 eV, it fell short of all 14 measured coefficients, typically by a third."}, "notes": ["BoltzTraP2 interpolated the bands from 215 k-points that symmetry leaves distinct, and misses further points near the edges by about 1 meV.", "Each mass is that of one parabolic band with as many holes and the same conductivity or Seebeck coefficient.", "The values without an axis are for grains of all orientations side by side.", "While one sign of carrier conducts, the coefficient depends on how the relaxation time changes with energy, and not on its length. The second set of values has scattering in proportion to the density of states, which in doped crystals missed measurements by more, nearly always falling short, and sometimes had the wrong sign.", "Doping only moves the Fermi level in the static crystal's bands, which is crude at 10²¹ per cm³. Phonon drag and polarons are left out, and whether the crystal can be so doped or so heated isn't calculated.", "The remaining notes are on the crystal's structure and ground state.", "The gap in r²SCAN is typically 20 to 30% too narrow, by our tests."], "caution": "Some of these results are doubtful; see the notes after them.", "structure": {"origin_choice": 2, "cell": {"a": 4.72, "c": 10.461}, "sites": [["Hf", "4a", 0, 0.25, 0.125], ["Si", "4b", 0, 0.25, 0.625], ["O", "16f", 0.1577, 0.0103, 0.2975]], "relaxed_in": "r²SCAN", "starting_structure": "a calculated one from the Alexandria database"}, "values": {"net_doping_per_cm3": [1e+18, 1e+19, 1e+20, 1e+21], "seebeck_coefficient_microvolt_per_K": {"300 K": [709, 511, 316, 141], "600 K": [804, 606, 408, 218], "900 K": [850, 652, 453, 258]}, "seebeck_coefficient_with_scattering_by_density_of_states_microvolt_per_K": {"300 K": [624, 427, 238, 83], "600 K": [736, 538, 341, 158], "900 K": [795, 597, 399, 208]}, "seebeck_coefficient_by_axis_microvolt_per_K": {"a": {"300 K": [710, 512, 316, 142], "600 K": [804, 605, 408, 217], "900 K": [846, 648, 449, 253]}, "c": {"300 K": [708, 510, 314, 135], "600 K": [811, 613, 416, 228], "900 K": [884, 686, 489, 297]}}, "conductivity_over_relaxation_time_1e18_per_ohm_m_s": {"300 K": [0.012, 0.12, 1.2, 11], "600 K": [0.0099, 0.099, 0.98, 9.3], "900 K": [0.0082, 0.082, 0.82, 7.8]}, "conductivity_over_relaxation_time_by_axis_1e18_per_ohm_m_s": {"a": {"300 K": [0.016, 0.16, 1.6, 15], "600 K": [0.013, 0.13, 1.3, 13], "900 K": [0.011, 0.11, 1.1, 11]}, "c": {"300 K": [0.0034, 0.034, 0.34, 3.1], "600 K": [0.0027, 0.027, 0.27, 2.6], "900 K": [0.0025, 0.025, 0.25, 2.4]}}, "fermi_level_below_the_valence_band_top_eV": {"300 K": [-0.14, -0.08, -0.02, 0.06], "600 K": [-0.35, -0.23, -0.11, 0.02], "900 K": [-0.59, -0.41, -0.23, -0.04]}, "conductivity_mass_in_electron_masses": {"300 K": [2.3, 2.3, 2.3, 2.5], "600 K": [2.9, 2.9, 2.9, 3.0], "900 K": [3.4, 3.4, 3.5, 3.6]}, "seebeck_mass_in_electron_masses": {"300 K": [5.3, 5.3, 5.4, 5.6], "600 K": [5.5, 5.6, 5.6, 5.6], "900 K": [5.3, 5.3, 5.3, 5.2]}, "highest_power_factor_over_relaxation_time_1e10_W_per_m_K2_s": {"300 K": 22, "600 K": 44, "900 K": 52}, "doping_at_that_power_factor_per_cm3": {"300 K": 1e+21, "600 K": 1e+21, "900 K": 1e+21}, "seebeck_coefficient_at_that_power_factor_microvolt_per_K": {"300 K": 141, "600 K": 218, "900 K": 258}, "gap_of_these_bands_eV": 6.71}, "ground_state": {"method": "r²SCAN", "program": "dft", "energy_above_hull_meV_per_atom": 71, "magnetic_order": "none"}, "notes_on_the_results": {"notes": ["The bands are r²SCAN's, corrected by a fit to HSE06's own levels at 42 k-points. Near the edges the fit misses a point that is left out of it by about 2 meV, on average.", "The bands have a gap of 6.71 eV, against a gap of 5.45 eV in r²SCAN with spin–orbit coupling.", "Within 0.3 eV of their top, the valence bands have maxima at Γ (one valley), at Γ (one valley, 0.03 eV lower) and at a point near k = (0.57, 0.14, 0.05) (4 valleys, 0.30 eV lower). Here k is in the reciprocal axes of the conventional cell. Valleys with a barrier of under 15 meV between them count as one.", "The highest power factor is sought among the dopings of 10¹⁷ to 10²¹ per cm³ that give the coefficient the carriers' own sign, and leave the Fermi level within 0.5 eV of the gap. At 300, 600 and 900 K it is still rising at one of those limits.", "The remaining notes are on the crystal's structure and ground state.", "The crystal lies 71 meV per atom above another structure of this formula, a measured one (COD 9000852) in space group I4_1/amd."]}, "run_times": {"this_property": ["r²SCAN+SOC single point with band energies, 4 runs (12 atoms, 75 k-points): from 5 s (bands at 28 k-points) to 18 s (bands at 82 k-points) on 16 vCPUs, summing to 39 s.", "r²SCAN+SOC single point with band energies (12 atoms, 75 k-points, bands at 8 k-points): 23 s on 4 vCPUs (Intel Xeon).", "Gaussian-process model of a hybrid's correction to the bands, 3 runs: 2 s each on 4 vCPUs (AMD EPYC), summing to 6 s.", "HSE06+SOC single point with band energies, 2 runs (12 atoms, 32 k-points, light settings): 27 s (bands at 15 k-points) and 98 s (bands at 19 k-points) on 16 vCPUs.", "BoltzTraP2, band interpolation and Boltzmann transport (12 atoms, 10 bands, 215 irreducible k-points): 9 s on 4 vCPUs (AMD EPYC).", "BoltzTraP2, band interpolation and search for valleys (12 atoms, 10 bands, 215 irreducible k-points): 3 s on 4 vCPUs (AMD EPYC).", "Together these used 46 vCPU-minutes."]}}